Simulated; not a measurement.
{"formula": "Th3SnN3", "space_group": "C2/m", "property": "magnetic ground state among collinear orders", "method": {"name": "r²SCAN", "program": "dft", "known_error": "On metals with no moment on V to Ni or in an f shell in our tests, it told rightly whether a magnet has a net moment or is an antiferromagnet in 4 of 7, gave moments to 7 of 18 that have no magnetic order, and made weak magnets' moments several times too large. Its competing phases and elements may have used any of our builds. Put on one zero, their energies agreed within 0.13 meV per atom in nine of ten, but about one magnetic run in fifty ended in another state."}, "notes": ["The moments are spins alone, and a site's is that within a sphere whose radius is about 0.4 of its atom's shortest bond.", "The values leave out spin–orbit coupling."], "caution": "Some of these results are doubtful; see the notes after them.", "structure": {"cell": {"a": 14.356, "b": 3.989, "c": 12.483, "beta": 120.59}, "sites": [["Th", "4i", 0.1254, 0, 0.436], ["Th", "4i", 0.1268, 0, 0.899], ["Th", "4i", 0.3479, 0, 0.7982], ["Sn", "4i", 0.389, 0, 0.3353], ["N", "4i", 0.0634, 0, 0.1983], ["N", "4i", 0.3073, 0, 0.5942], ["N", "4i", 0.33, 0, 0.9842]], "relaxed_in": "r²SCAN", "starting_structure": "a calculated one from the Alexandria database"}, "values": {"magnetic_order": "antiferromagnetic", "kind_of_order_is_decided_in_this_method": true, "net_moment_μB_per_formula_unit": 0.0, "site_moments_μB": {"Sn": [0.13, -0.13]}, "list_of_orders": [{"order": "an opposed order", "energy_meV_per_magnetic_atom": -0.8}, {"order": "the ground state's order (spins opposed in all of the Sn–Sn pairs at 3.98 Å, half at 7.32 Å and half at 7.47 Å)", "energy_meV_per_magnetic_atom": -0.8}, {"order": "parallel spins", "energy_meV_per_magnetic_atom": 0}, {"order": "spins opposed in none of the Sn–Sn pairs at 3.98 Å, all at 7.32 Å and none at 7.47 Å", "energy_meV_per_magnetic_atom": 0.3}]}, "ground_state": {"method": "r²SCAN", "program": "dft", "energy_above_hull_meV_per_atom": 0}, "notes_on_the_results": {"notes": ["By their coarse meshes of k-points, the list's energies can be several meV off.", "Spins are parallel out to 3.70 Å, and opposed in all of the Sn–Sn pairs at 3.99 Å and in all at 5.44 Å. Each spin is spread over several atoms or lies between them. The spin density's absolute value adds up to 0.41 μB per formula unit, and the moments within atomic spheres, without their signs, to 0.14. The state that counts as parallel spins has a net moment of 0.32 μB per formula unit. DFT often gives a metal weak moments that the real one lacks, so this one's may not be real.", "This is the lowest state found from 14 collinear starts. The list's distances and energies, per Sn, are from rougher runs with fewer k-points, on the structure relaxed from parallel spins. With the two compared states relaxed and with the full k-points, this state lies 5.2 meV per Sn below parallel spins. Most of the moment lies outside the spheres of the atoms that count as magnetic, so these energies aren't couplings between those atoms' spins. The list leaves out the starts that lost their opposed spins, or that were compared only on other k-points, and some higher states. With the full k-points, the start that is lowest in the list ends 0.1 meV per Sn above this order, before either is relaxed. On the structure relaxed from parallel spins, this order lies 4.1 meV per Sn below them with the full k-points, and 5.2 below them with a finer mesh.", "Another opposed order of its spins, which wasn't relaxed, may lie as low, and would have somewhat different moments and bands."]}}